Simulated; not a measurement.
{"formula": "LaNi2Zn5", "space_group": "Immm", "property": "plasma frequency and Fermi velocity", "method": {"name": "r²SCAN", "program": "The DFT code and BoltzTraP2 26.3.1", "known_error": "In our tests on 28 metals, its plasma frequencies missed the measured ones by 13% in the median and were mostly too high, most of all in the magnets Fe and FeSn, at 1.7 and 2.6 times the measured."}, "notes": ["BoltzTraP2 interpolated the bands from 698 irreducible k-points. The sums over the Fermi surface are at 300 K, without spin–orbit coupling. The plasma frequency is Drude's, unscreened. All electrons are taken to have one mean free path λ, which isn't calculated. Correlations that make electrons heavier are left out."], "structure": {"cell": {"a": 3.895, "b": 7.152, "c": 9.329}, "sites": [["La", "2a", 0, 0, 0], ["Ni", "4j", 0.5, 0, 0.2455], ["Zn", "2d", 0.5, 0, 0.5], ["Zn", "8l", 0, 0.1815, 0.3427]], "relaxed_in": "r²SCAN", "starting_structure": "a calculated one from the Alexandria database"}, "values": {"plasma_frequency_eV": 5.02, "rms_fermi_velocity_1e5_m_per_s": 5.53, "resistivity_times_mean_free_path_1e-16_ohm_m2": 11.4, "lowest_plasma_frequency_eV": 4.19, "highest_plasma_frequency_eV": 5.78, "resistivity_times_mean_free_path_along_best_axis_1e-16_ohm_m2": 8.73, "resistivity_times_mean_free_path_along_worst_axis_1e-16_ohm_m2": 15.8}, "ground_state": {"method": "r²SCAN", "program": "dft", "energy_above_hull_meV_per_atom": 54, "magnetic_order": "none"}, "notes_on_the_results": {"notes": ["The plasma frequency is 5.78 eV along a, 4.96 along c and 4.19 along b, with a root mean square of 5.02. On their own k-mesh, these sums have 0.51 states per eV and atom at the Fermi level.", "The resistivity times λ is 8.73 × 10⁻¹⁶ Ω m² along a, 11.9 along c and 15.8 along b, with a harmonic mean of 11.4."]}, "run_times": {"this_property": ["r²SCAN single point with band energies (8 atoms, 360 k-points, bands at 106 k-points): 25 s on 4 vCPUs (AMD EPYC).", "r²SCAN single point with band energies, 4 runs (8 atoms, 360 k-points): from 11 s (bands at 268 k-points) to 19 s (bands at 698 k-points) on 16 vCPUs (AMD EPYC), summing to 55 s.", "BoltzTraP2, band interpolation and Boltzmann transport, 3 runs (8 atoms, 6 bands): from 4 s (106 irreducible k-points) to 7 s (698 irreducible k-points) on 4 vCPUs (Intel Xeon), summing to 16 s.", "Together these used 17 vCPU-minutes."]}}